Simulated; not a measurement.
{"formula": "HfNiSn", "space_group": "F-43m", "property": "Mössbauer parameters", "of": {"nucleus": "119Sn"}, "method": {"name": "r²SCAN", "program": "dft", "known_error": "In our tests its isomer shifts missed 27 measured ones by 0.12 mm/s on average, and its splittings were typically a quarter off, and too large for tin(II)."}, "notes": ["The parameters are for atoms at rest. Velocities are for the γ ray of 23.87 keV.", "The isomer shift is against CaSnO₃ or SnO₂, from the density at the nucleus by a straight line that is fitted to the measured shifts of 27 sites. How well it ranks similar crystals hasn't been tested.", "The values leave out spin–orbit coupling.", "The remaining notes are on the crystal's structure and ground state.", "In an intermetallic compound, boride, carbide or silicide of a transition metal, the gap in r²SCAN can be too wide as well as too narrow."], "caution": "The crystal's structure or ground state is in some doubt; see the notes after the results.", "values": {"sites": {"Sn": {"isomer_shift_mm_per_s": 1.45, "quadrupole_splitting_mm_per_s": 0}}}, "structure": {"cell": {"a": 6.077}, "sites": [["Hf", "4a", 0, 0, 0], ["Ni", "4c", 0.25, 0.25, 0.25], ["Sn", "4b", 0.5, 0.5, 0.5]], "relaxed_in": "r²SCAN", "starting_structure": "a calculated one from the Materials Project"}, "ground_state": {"method": "r²SCAN", "program": "dft", "energy_above_hull_meV_per_atom": 0, "magnetic_order": "none"}, "notes_on_the_results": {"notes": ["By Löwdin's projections, Sn's valence shell holds 1.32 s and 3.25 p electrons. These counts move charge from anions to cations, so they compare only between sites with like neighbours, and to about 0.03 electron. In a few test crystals an s electron was worth about +3.6 mm/s of shift, and a p electron −0.4.", "The remaining notes are on the crystal's structure and ground state.", "Learned potentials relaxed some other structures of this formula and put them higher, and DFT didn't calculate them, so one may still be lower."]}, "run_times": {"this_property": ["r²SCAN single point with electric field gradients (3 atoms, 9×9×9 k-mesh): 3 s on 4 vCPUs (AMD EPYC).", "r²SCAN single point (3 atoms, 9×9×9 k-mesh): 5 s on 4 vCPUs (AMD EPYC).", "Together these used 32 vCPU-seconds."]}}